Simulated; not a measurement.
{"formula": "CaNiGe2", "space_group": "Cmcm", "property": "optical response and colour of a metal", "method": {"name": "r²SCAN", "program": "dft", "known_error": "In our tests on 21 metals, its reflectance near 633 nm missed the measured one by 4 percentage points in the median, but by 19 to 28 in copper, TiN and AuAl₂, and in an earlier test by 38 in VN."}, "notes": ["The spectrum is that of independent particles, without local fields or spin–orbit coupling. The free electrons' damping isn't calculated, but taken as 0.1 eV. The transitions between bands are smeared by 0.1 eV, and their lifetimes, which would smooth peaks and dips, are left out.", "A reflectance is a flat surface's at normal incidence, and the colour is that of its mirror reflection in daylight. They and ε are means over polarisations. The film is free-standing and has that mean ε, and the sunlight is AM1.5G. The sphere is far smaller than the wavelength, and a value for a range is a mean over photon energy. The dip is the lowest clear local minimum from 390 to 750 nm, and its place is only rough.", "The lowest plasmon is taken as the first energy at which ε₁ rises through zero with an ε₂ under 2, or under 5 if that zero is sharp. The strongest peak of energy loss can lie far higher. Over 8 eV ε₁ often grazes zero, so the plasmon can be many eV wide, and another zero could have counted. Its energy hasn't been tested against measurement."], "caution": "The crystal's structure or ground state is in some doubt; see the notes after the results.", "values": {"unscreened_plasma_energy_of_free_electrons_eV": 4.9, "least_unscreened_plasma_energy_over_polarisations_eV": 3.96, "polarisation_of_plasmon_and_onset": "along c", "lowest_plasmon_eV": 15.5, "interband_onset_eV": null, "reflectance_percent": {"450 nm": 38, "550 nm": 39, "633 nm": 46, "650 nm": 46}, "permittivity_at_633_nm": {"ε1": -0.83, "ε2": 11}, "dip_in_reflectance": {"wavelength_nm": 480, "reflectance_percent": 37}, "interband_ε2": {"0.5 eV": 41, "0.75 eV": 32, "1 eV": 23, "1.25 eV": 15, "1.5 eV": 12, "2 eV": 11, "3 eV": 11, "5 eV": 7.6}, "plasmonic_quality_−ε1/ε2_at_633_nm": 0.07, "colour_CIELAB": {"L*": 70, "a*": 5, "b*": 4, "C*": 6}, "sunlight_absorbed_by_an_opaque_piece_percent": 45, "daylight_through_a_10_nm_film_percent": 41, "width_of_hyperbolic_range_eV": 0.0, "absorption_of_a_small_sphere_in_water_um2_per_um3": {"400 to 700 nm": 19, "700 to 1350 nm": 9.0}, "mean_interband_ε2_from_800_to_2500_nm": 24}, "structure": {"cell": {"a": 4.217, "b": 17.068, "c": 4.049}, "sites": [["Ca", "4c", 0, 0.1085, 0.25], ["Ni", "4c", 0, 0.3211, 0.25], ["Ge", "4c", 0, 0.457, 0.25], ["Ge", "4c", 0, 0.7505, 0.25]], "relaxed_in": "r²SCAN", "starting_structure": "a calculated one from the Materials Project"}, "ground_state": {"method": "r²SCAN", "program": "dft", "energy_above_hull_meV_per_atom": 0, "magnetic_order": "none"}, "notes_on_the_results": {"notes": ["The free electrons' plasma energy is 4.90 eV (5.0 along a, 4.0 along b and 5.6 along c). The plasmon is given for light polarised along c, where the crystal conducts best. That polarisation's ε₁ first rises through zero at 2.19 eV, but with an ε₂ of 9.0 that is too damped to count as a plasmon. The lowest zero that is sharp, or has little loss, is the plasmon at 15.50 eV.", "Up to 8 eV, the mean ε₂ of the transitions between bands has a local peak of 12 at 4.0 eV. For light polarised along c, the ε₂ of the transitions between bands is already over 1 at 0.3 eV, the lowest energy that is looked at, so no onset is given. A clear window, in which it stays under 1 just above the plasmon, is looked for only where the plasmon lies under 5 eV.", "At 633 nm, depending on the polarisation, it reflects 43% along a, 46% along b and 49% along c, a contrast of 6 points.", "The absorption of a small sphere of it in water has no strong, clear peak between 0.5 and 5 eV, but rises to 65 μm² per μm³ by 5 eV. The sphere's plasmon needs ε₁ near −3.5 and a small ε₂.", "From 3.56 eV to 4.43 eV, ε₁ is negative for one polarisation and positive for another, and that is the widest of several such stretches. But to count as hyperbolic it has to be larger in size than ε₂ in both, and no such range is 0.05 eV wide. Within that stretch it comes nearest at 4.21 eV, where ε is 4.1 + 12i along a, −3.8 + 11i along b and −2.1 + 12i along c.", "The remaining notes are on the crystal's structure and ground state.", "Learned potentials relaxed some other structures of this formula and put them higher, and DFT didn't calculate them, so one may still be lower."]}, "run_times": {"this_property": ["r²SCAN single point with independent-particle optics (8 atoms, 432 k-points, 63 empty bands): 11 min on 4 vCPUs (AMD EPYC)."]}}